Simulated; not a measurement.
{"formula": "Sr2AgAu6Zn", "space_group": "C2/m", "property": "Mössbauer parameters", "of": {"nucleus": "197Au"}, "method": {"name": "r²SCAN", "program": "dft", "known_error": "Those of linear gold(I) were 11 to 38% too small, and those of square-planar gold(III) up to 1.9 mm/s off, most of all where the measured one is near zero."}, "notes": ["Spin–orbit coupling is left out, which can move the gradients at and beside Au. In our tests it moved some heavy elements' by next to nothing, and Bi's in Bi₂Se₃ by over half.", "The line was fitted to shifts from −1.47 to +2.45 mm/s, so one outside that range may be further off."], "structure": {"cell": {"a": 12.783, "b": 5.495, "c": 9.096, "beta": 132.5}, "sites": [["Sr", "4i", 0.2608, 0, 0.8072], ["Ag", "2a", 0, 0, 0], ["Au", "4i", 0.2512, 0, 0.3959], ["Au", "8j", -0.0027, 0.249, 0.7359], ["Zn", "2d", 0, 0.5, 0.5]], "relaxed_in": "r²SCAN", "starting_structure": "a calculated one from the Alexandria database"}, "values": {"sites": {"Au1": {"isomer_shift_mm_per_s": null, "quadrupole_splitting_mm_per_s": -2.63, "Vzz_1e21_V_per_m2": -24.8, "asymmetry": 0.07, "Vzz_axis": "at 31° to its shortest bond (to Zn)"}, "Au2": {"isomer_shift_mm_per_s": null, "quadrupole_splitting_mm_per_s": -3.0, "Vzz_1e21_V_per_m2": -28.2, "asymmetry": 0.15, "Vzz_axis": "at 38° to its shortest bond (to Zn)"}}}, "ground_state": {"method": "r²SCAN", "program": "dft", "energy_above_hull_meV_per_atom": 89, "magnetic_order": "none"}, "notes_on_the_results": {"notes": ["The parameters are for atoms at rest. Velocities are for the γ ray of 77.3 keV. The splitting has the sign of eQVzz, for the ground level's tabulated quadrupole moment Q of +547 mb (Stone, IAEA, INDC(NDS)-0833, 2021). A site's number counts its element's sites in the structure's order.", "At Au1 the isomer shift comes out as +3.87 mm/s.", "At Au2 the isomer shift comes out as +3.48 mm/s.", "By Löwdin's projections in the DFT code, Au1's d orbitals hold 9.77 electrons, and dxy + dx²−y² − (dxz + dyz)/2 − dz² is +0.03, with z along the axis of Vzz; Au2's d orbitals hold 9.73 electrons, and dxy + dx²−y² − (dxz + dyz)/2 − dz² is +0.05, with z along the axis of Vzz. These counts move charge from anions to cations, so they compare only between sites with like neighbours, and to about 0.03 electron. A positive imbalance makes Vzz more positive, but uneven p orbitals, which aren't counted, often outweigh it.", "The isomer shift is against a source in Pt, from the density at the nucleus by a straight line that is fitted to the measured shifts of 12 sites. It misses those by nearly a fifth of their range, so the shift isn't given as a value."]}, "run_times": {"this_property": ["r²SCAN single point with electric field gradients (10 atoms, 1,620 k-points): 41 s on 16 vCPUs (Intel Xeon).", "r²SCAN single point with electric field gradients on a coarser k-mesh as a check (10 atoms, 864 k-points): 48 s on 16 vCPUs (Intel Xeon).", "r²SCAN single point (10 atoms, 384 k-points): 31 s on 16 vCPUs (Intel Xeon).", "Together these used 32 vCPU-minutes."]}}